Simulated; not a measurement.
{"material": "amorphous Ge₃₀Sb₁₇S₂₈Se₂₅", "family": "selector and phase-change alloys", "design": {"base": "Se", "second": "Ge", "second_percent": 30, "third": "Sb", "third_percent": 17, "fourth": "S", "fourth_percent": 28}, "nominal_atomic_percent": {"Ge": 30.0, "S": 28.0, "Sb": 17.0, "Se": 25.0}, "method": "One cell of this glass, which learned potentials quenched from the melt and DFT then relaxed. One cell's values scatter about the glass's. The melts were cooled under a load, which was chosen to bring six trial glasses near their measured densities. So fast a quench leaves more disorder than a real glass has, and the composition may really crystallise or unmix. VASP then calculated the cells in r²SCAN+rVV10 at one k-point, without spin. A cell counts as relaxed if no force is over 0.15 eV/Å. A learned potential proposes how the ions follow a strain or a field, and directions in which it slides are pinned. That can leave one cell's modulus a fifth too high. The moduli are Voigt's averages, an upper bound. Neighbours are counted within 0.4 Å of the sum of their covalent radii but not across four-membered rings, and their means are over the atoms. The mean bond length averages each kind of bond's median. The formation energy is from the elements' crystals and molecules, whose runs had their own cutoff and k-meshes, with no correction. The electrons' responses are plain r²SCAN's. The spectrum is of independent electrons on a finer mesh, with the empty bands raised by HSE06's shift. Tauc's line is fitted where α is 100,000 to 400,000 per cm. The index is at 1550 nm, from that spectrum alone. The index leaves out the defects' absorption, below the Tauc gap or under 0.25 eV in r²SCAN. A nearly gapless cell's index can be a fifth from the others'.", "check_against_measurements": {"summary": "Against measurements on chalcogenide films and glasses, this method's mean error, and its root-mean-square error in a change, were: density 3% low and 4% (32 cases, and 1 with no value); Young's modulus 14% low and 20% (32 cases); index 7% high and 11% (18 cases); dielectric constant κ 4% high and 24% (8 cases, and 2 with no value); Tauc gap 22% low and 29% (27 cases). Over amorphous materials of all sorts, they were 1% high and 2% for 50 bond lengths, and 1% high and 13% for 53 coordination numbers. Between like materials the Tauc gap did no better than predicting no change. There were too few cases to judge dielectric constant κ. No formation energy or thermal conductivity was compared.", "properties": {"density": {"bar": "met", "least_change_taken_as_resolved": "10%"}, "Young's modulus": {"bar": "missed, with an error in a change of 20%, against a bar of 13% and 44% for predicting no change", "least_change_taken_as_resolved": "22%"}, "refractive index": {"bar": "missed, with an error in a change of 11%, against a bar of 3.5% and 22% for predicting no change", "least_change_taken_as_resolved": "13%"}, "mean bond length": {"bar": "missed, with an error in a change of 2.7% among films, against a bar of 2% and 22% for predicting no change", "least_change_taken_as_resolved": "4%"}, "mean coordination number": {"bar": "missed, with an error in a change of 13% (15% among films), against a bar of 10% and 69% for predicting no change", "least_change_taken_as_resolved": "17%"}}, "failed": {"Tauc gap, between like materials": "an error in a change of 29%, against a bar of 9% and 24% for predicting no change"}}, "atoms_in_the_cell": {"Ge": 31, "S": 29, "Sb": 18, "Se": 26}, "density_g_per_cm3": 4.285, "youngs_modulus_gpa": 24.621, "mean_coordination": 2.788, "mean_bond_length_angstrom": 2.453, "formation_energy_ev_per_atom": -0.166, "bulk_modulus_gpa": 19.07, "shear_modulus_gpa": 9.581, "failures": [], "structure_from_the_learned_potential": {"cubic_cell_side_angstrom": 14.202, "positions_angstrom": {"Ge": [[9.401, 3.765, 9.822], [8.704, 0.712, 6.125], [7.81, 6.339, 12.277], [14.09, 11.397, 12.517], [1.212, 5.165, 4.355], [11.245, 13.369, 4.115], [8.695, 8.47, 4.901], [8.171, 4.436, 4.633], [3.202, 13.788, 6.722], [2.568, 7.404, 4.196], [3.424, 2.632, 8.909], [1.661, 6.697, 0.599], [8.985, 7.637, 9.356], [5.014, 8.862, 1.595], [10.15, 10.415, 2.169], [9.132, 0.601, 9.396], [3.626, 5.244, 11.362], [0.48, 9.162, 11.897], [2.426, 8.142, 12.906], [12.494, 2.644, 12.334], [1.162, 13.422, 9.536], [4.784, 6.651, 5.29], [2.972, 13.174, 0.112], [13.765, 5.585, 7.267], [12.138, 8.516, 6.751], [7.122, 6.614, 4.309], [2.357, 10.875, 1.366], [13.41, 10.859, 8.981], [3.559, 11.165, 9.523], [12.988, 9.006, 0.478], [2.241, 2.283, 11.054]], "S": [[8.765, 9.952, 10.31], [7.205, 6.673, 2.059], [11.991, 0.816, 2.842], [6.553, 1.253, 5.903], [6.932, 6.906, 10.241], [7.685, 8.637, 13.374], [9.587, 13.559, 11.135], [0.007, 9.071, 6.03], [13.066, 11.252, 0.297], [11.96, 0.776, 13.511], [10.048, 3.17, 12.097], [7.636, 2.197, 9.687], [10.935, 8.479, 1.252], [4.851, 4.214, 9.815], [7.36, 3.255, 0.695], [1.775, 12.53, 12.438], [3.556, 13.52, 10.039], [3.728, 9.724, 13.849], [12.22, 6.832, 8.237], [13.029, 7.903, 12.749], [0.387, 3.691, 2.797], [0.407, 8.214, 1.814], [8.755, 13.372, 7.764], [13.35, 5.67, 5.074], [8.262, 9.971, 3.206], [1.556, 4.435, 11.495], [8.977, 4.377, 6.729], [8.367, 9.625, 6.779], [1.26, 0.416, 7.452]], "Sb": [[8.896, 5.214, 1.044], [0.726, 4.124, 0.328], [6.843, 11.633, 0.587], [9.559, 0.889, 13.067], [10.676, 2.62, 6.33], [6.395, 2.582, 3.806], [2.268, 3.866, 6.71], [3.236, 2.838, 0.906], [4.078, 1.303, 12.85], [1.2, 13.498, 3.501], [6.46, 3.401, 12.532], [9.936, 9.229, 12.46], [0.223, 11.497, 6.514], [5.949, 10.09, 6.444], [13.678, 1.392, 4.624], [8.358, 1.068, 2.252], [6.464, 9.721, 11.263], [5.07, 0.524, 8.398]], "Se": [[11.064, 1.97, 8.891], [12.196, 13.92, 6.196], [0.594, 9.002, 9.579], [5.953, 11.312, 8.767], [3.848, 10.384, 3.173], [10.078, 4.329, 3.164], [3.571, 7.541, 10.922], [2.862, 11.343, 7.02], [10.958, 7.761, 4.816], [3.599, 6.666, 2.019], [10.192, 6.75, 11.566], [9.503, 11.911, 0.424], [8.845, 13.342, 4.264], [6.422, 12.177, 12.328], [4.847, 4.415, 6.088], [11.898, 11.149, 3.624], [11.259, 10.287, 8.009], [1.843, 6.254, 7.607], [3.476, 0.111, 4.44], [12.52, 12.074, 10.856], [4.684, 5.065, 13.516], [0.225, 1.102, 10.915], [13.803, 3.382, 7.91], [5.109, 7.859, 7.36], [1.439, 0.615, 1.196], [6.22, 14.03, 1.434]]}}, "structure_relaxed_by_dft": {"cubic_cell_side_angstrom": 14.224, "positions_angstrom": {"Ge": [[9.85, 3.771, 9.853], [8.666, 0.726, 5.99], [7.745, 6.142, 12.475], [14.064, 11.415, 12.684], [1.134, 5.32, 4.047], [11.26, 13.346, 4.15], [8.7, 8.66, 4.973], [8.31, 4.529, 4.664], [3.141, 13.657, 6.751], [2.748, 7.675, 4.1], [3.351, 2.631, 8.835], [1.76, 6.868, 0.59], [8.832, 7.567, 9.524], [5.113, 8.906, 1.599], [10.174, 10.458, 2.188], [9.183, 0.638, 9.263], [3.661, 5.215, 11.287], [0.603, 9.229, 12.038], [2.63, 8.258, 12.957], [13.05, 1.978, 12.829], [1.049, 13.447, 9.558], [4.906, 6.809, 5.273], [2.68, 13.433, 0.317], [13.878, 5.621, 7.172], [12.104, 8.517, 6.866], [7.252, 6.726, 4.361], [2.072, 11.074, 1.598], [13.271, 10.771, 9.188], [3.526, 11.18, 9.687], [13.011, 8.956, 0.586], [2.132, 2.277, 10.998]], "S": [[8.645, 9.927, 10.413], [7.28, 6.693, 2.097], [12.001, 0.583, 2.665], [6.521, 1.358, 5.814], [6.82, 6.883, 10.517], [7.693, 8.889, 13.592], [9.581, 13.524, 10.937], [14.086, 9.233, 6.09], [13.088, 11.203, 0.475], [11.959, 0.079, 13.517], [10.842, 2.935, 11.999], [7.924, 2.387, 9.764], [10.923, 8.489, 1.303], [4.866, 4.131, 9.755], [7.54, 3.377, 0.627], [1.405, 12.963, 12.661], [3.466, 13.574, 10.135], [4.081, 9.712, 13.818], [12.325, 6.757, 8.258], [13.16, 7.902, 12.866], [14.107, 4.223, 2.438], [0.417, 8.203, 1.931], [8.536, 13.471, 7.685], [13.377, 5.809, 5.003], [8.251, 10.004, 3.16], [1.558, 4.472, 11.344], [9.148, 4.272, 6.709], [8.343, 9.948, 6.745], [1.22, 0.343, 7.467]], "Sb": [[9.047, 5.348, 1.051], [0.629, 4.477, 0.102], [6.911, 11.786, 0.637], [9.754, 0.864, 12.858], [10.812, 2.444, 6.113], [6.46, 2.76, 3.777], [2.31, 3.832, 6.549], [3.006, 2.997, 0.839], [3.874, 1.265, 12.939], [1.132, 12.419, 3.832], [6.663, 3.374, 12.474], [9.887, 9.266, 12.508], [14.215, 11.658, 6.752], [5.885, 10.245, 6.553], [0.059, 0.848, 3.641], [8.4, 1.204, 2.164], [6.389, 9.731, 11.568], [4.964, 0.445, 8.449]], "Se": [[11.195, 1.861, 8.662], [12.121, 13.894, 6.218], [0.56, 8.971, 9.727], [5.912, 11.368, 8.915], [3.698, 10.164, 3.31], [10.19, 4.369, 3.163], [3.493, 7.513, 10.858], [2.726, 11.286, 7.236], [10.879, 7.736, 4.967], [3.733, 6.701, 1.963], [10.148, 6.749, 11.668], [9.565, 12.058, 0.526], [8.831, 13.405, 4.114], [6.461, 12.296, 12.394], [4.944, 4.553, 6.027], [11.864, 11.079, 3.739], [11.112, 10.084, 8.286], [1.949, 6.23, 7.483], [3.303, 13.804, 4.398], [12.413, 11.984, 11.081], [4.758, 5.025, 13.405], [14.202, 1.345, 10.54], [13.912, 3.375, 7.688], [5.286, 7.897, 7.406], [1.083, 1.035, 1.158], [6.23, 14.22, 1.418]]}}, "run_times": ["melt and quench on a learned NEP in LAMMPS, and an anneal on PET-MAD-S 1.6, 6 runs (96 to 104 atoms): 1,085 to 1,301 s each on 4 vCPUs (AMD EPYC).", "r²SCAN+rVV10 relaxation in VASP, 6 runs (96 to 104 atoms): 708 to 1,517 s each on 16 vCPUs (AMD EPYC, Intel Xeon).", "r²SCAN response to a field in VASP, 4 runs (96 to 104 atoms): 1,126 to 3,085 s each on 16 vCPUs (AMD EPYC, Intel Xeon).", "r²SCAN+rVV10 force constants in VASP, 4 runs (96 to 104 atoms): 558 to 1,362 s each on 16 vCPUs (AMD EPYC, Intel Xeon).", "r²SCAN+rVV10 elastic constants in VASP, 6 runs (96 to 104 atoms): 685 to 1,375 s each on 16 vCPUs (AMD EPYC, Intel Xeon).", "HSE06 levels in VASP, 4 runs (96 to 104 atoms): 151 to 314 s each on 16 vCPUs (AMD EPYC, Intel Xeon).", "r²SCAN optical spectrum in VASP, 4 runs (96 to 104 atoms): 531 to 1,177 s each on 16 vCPUs (AMD EPYC)."]}